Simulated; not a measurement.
{"formula": "AlTi4N3", "space_group": "P6_3/mmc", "property": "core-level shift in X-ray photoemission", "of": {"line": "Ti 2p", "reference": "titanium, in space group 194"}, "method": {"name": "r²SCAN without spin–orbit coupling, with a core electron lifted to the Fermi level on one atom in a supercell of 144 atoms, and the valence electrons relaxed (ΔSCF). Our own script subtracts the reference crystal's result", "program": "VASP 6.6.1", "known_error": "In our tests on 43 lines of metals it missed the measured shifts by 0.3 eV on average, and Pd's and Pt's in intermetallics were about 0.6 too high."}, "notes": ["The sites of Ti are numbered as the structure lists them, and a value without a site is the mean over its atoms.", "A positive shift is a higher binding energy than the reference's. The initial-state part is from the level's depth in the ground state, and the screening part is positive where the hole is screened less well than in the reference. Satellites, vibrations and surfaces are left out.", "The level's depth is from the crystal's own cell, and the screening part from two runs of the supercell with the same settings, with the hole and without. There the hole's atom is a species of its own, and the others may have softer PAW files.", "The reference was calculated at its measured structure."], "caution": "The crystal's structure or ground state is in some doubt; see the notes after the results.", "structure": {"cell": {"a": 2.98, "c": 23.405}, "sites": [["Al", "2c", "1/3", "2/3", 0.25], ["Ti", "4e", 0, 0, 0.1544], ["Ti", "4f", "1/3", "2/3", 0.0539], ["N", "2a", 0, 0, 0], ["N", "4f", "1/3", "2/3", 0.6052]], "relaxed_in": "r²SCAN", "starting_structure": "a measured one from the Crystallography Open Database"}, "values": {"binding_energy_from_the_fermi_level_eV": 454.48, "binding_energy_shift_eV": 0.68, "initial_state_part_eV": 0.6, "screening_part_eV": 0.08, "binding_energy_from_the_fermi_level_by_site_eV": {"Ti1": 454.11, "Ti2": 454.85}, "binding_energy_shift_by_site_eV": {"Ti1": 0.31, "Ti2": 1.05}, "initial_state_part_by_site_eV": {"Ti1": 0.17, "Ti2": 1.03}, "screening_part_by_site_eV": {"Ti1": 0.14, "Ti2": 0.02}, "counted_from": "the Fermi level", "reference_counted_from": "the Fermi level"}, "ground_state": {"method": "r²SCAN", "program": "our DFT code", "energy_above_hull_meV_per_atom": 0, "magnetic_order": "none"}, "notes_on_the_results": {"notes": ["The remaining notes are on the crystal's structure and ground state.", "The ground state's bands, in r²SCAN, touch or overlap only slightly, and that functional can close a real gap."]}, "run_times": {"this_property": ["VASP, r²SCAN ground state with its core levels, 2 runs: 37 s (2 atoms, 6,776 k-points) and 4.2 min (16 atoms, 867 k-points) on 16 vCPUs (AMD EPYC).", "VASP, r²SCAN ΔSCF core-level binding energy from a ground state and a core-hole run, 3 runs: from 8.3 min (36 atoms, 4×4×4 k-mesh) to 3.3 h (144 atoms, 32 k-points) on 16 vCPUs (AMD EPYC), summing to 5.8 h.", "Together these used 94 vCPU-hours.", "Its runs, timed or not, include those on its reference."]}}